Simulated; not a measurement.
{"formula": "H5BNCl", "space_group": "Cmc2_1", "property": "spin–orbit splittings at the band edges", "method": {"name": "r²SCAN with spin–orbit coupling", "program": "dft", "known_error": "In our tests on 11 semiconductors with no atom heavier than tellurium, r²SCAN's split-off energies were typically 5% under the measured ones (in Carrier and Wei, arXiv:cond-mat/0403409), while its gaps are usually too narrow, and its spin splittings have had only one test against measurement (Sakano et al., arXiv:1205.3005)."}, "notes": ["The bands, and so the gap, were made self-consistent with spin–orbit coupling, with no atom moved.", "Coordinates of k are in the reciprocal axes of the conventional cell.", "The remaining notes are on the crystal's structure and ground state.", "In a crystal of molecules, the gap in r²SCAN+rVV10 was typically 35 to 45% narrower than by G₀W₀ in our tests."], "structure": {"cell": {"a": 6.577, "b": 5.841, "c": 8.111}, "sites": [["N", "4a", 0, 0.0982, 0], ["H", "4a", 0, 0.2152, 0.0938], ["H", "8b", 0.1256, 0.131, 0.9295], ["H", "8b", 0.1539, 0.1811, 0.6504], ["B", "4a", 0, 0.1505, 0.5736], ["Cl", "4a", 0, 0.357, 0.3897]], "relaxed_in": "r²SCAN+rVV10", "starting_structure": "a measured one from the Crystallography Open Database"}, "values": {"r²SCAN_gap_without_the_coupling_eV": 6.32, "r²SCAN_gap_with_the_coupling_eV": 6.32, "valence_top_at": "near k = (0, 0.39, 0)", "conduction_bottom_at": "near k = (0, 0.06, 0.46)", "valence_spin_splitting_meV": 0, "conduction_spin_splitting_meV": 0}, "ground_state": {"method": "r²SCAN+rVV10", "program": "dft", "energy_above_hull_meV_per_atom": 25, "magnetic_order": "none"}, "notes_on_the_results": {"notes": ["Without the coupling, neither edge is a threefold level that lies clear of the other bands, so no split-off energy is given.", "Spins at the valence edge: the band's two branches lie within 1 meV of each other. The edge is a valley away from the k-points at which time reversal makes them meet, so it has no linear coefficient.", "Spins at the conduction edge: the band's two branches lie within 1 meV of each other. The edge lies 0.068 Å⁻¹ from the zone-boundary point k = (0, 0, 0.5), where time reversal makes them meet, and 2.0 meV lower than the band there. That is more than the splitting, so the edge has been moved by something else, and no linear coefficient describes it.", "The remaining notes are on the crystal's structure and ground state.", "Its volume ends 5% smaller than in the measured structure from which it began. The calculation leaves out thermal and zero-point expansion."]}, "run_times": {"this_property": ["r²SCAN single point, 2 runs (16 atoms): 11 s (72 k-points) and 16 s (288 k-points) on 4 vCPUs (Intel Xeon).", "r²SCAN single point with band energies, 3 runs (16 atoms, 72 k-points): from 5 s (bands at 25 k-points) to 19 s (bands at 101 k-points) on 4 vCPUs, summing to 31 s.", "r²SCAN+SOC single point with band energies (16 atoms, 72 k-points, with a search for the band edges over many further k-points): 14 s on 16 vCPUs (AMD EPYC).", "Together these used 7.6 vCPU-minutes."]}}